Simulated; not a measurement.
{"formula": "TmRh3C", "space_group": "Pm-3m", "property": "Seebeck coefficient against doping and temperature", "of": {"carriers": "electrons"}, "method": {"name": "Boltzmann equation at a constant relaxation time, on r²SCAN's bands with spin–orbit coupling", "program": "VASP 6.6.1 and BoltzTraP2 26.3.1", "known_error": "In our tests on six undoped semimetals at 300 K, it had the wrong sign in four, and missed the measured coefficients by 9 to 177 μV/K. In later tests with our DFT code on ScAs and WSi₂, whose bands overlap by over 1 eV, it had the right signs, and missed their small coefficients by up to 7 μV/K. Our only test on a doped crystal whose bands overlap by over 0.1 eV in r²SCAN was Cu₃SbSe₄, which is really a semiconductor, and there it missed measured coefficients by up to 340 μV/K."}, "notes": ["The bands are VASP's, with its own PAW files, since our DFT code can't give spin–orbit coupling with the PAW files that we made to hold 4f in the core. So their gap without the coupling can differ from the ground state's.", "Each mass is that of one parabolic band with as many electrons and the same conductivity or Seebeck coefficient. Those are of the electrons alone, and count the undoped crystal's own among them.", "While one sign of carrier conducts, the coefficient depends on how the relaxation time changes with energy, and not on its length. The second set of values has scattering in proportion to the density of states, which in doped crystals missed measurements by more, nearly always falling short, and sometimes had the wrong sign. Among undoped semimetals it had the measured sign in CoSi, NbP, NbAs, TaAs and ScAs, but on r²SCAN's bands not in Fe₂VAl.", "Doping only moves the Fermi level in the static crystal's bands, which is crude at 10²¹ per cm³. Phonon drag and polarons are left out, and whether the crystal can be so doped or so heated isn't calculated.", "The remaining notes are on the crystal's structure and ground state.", "Tm is calculated as trivalent, with its 4f electrons held in the core, so their moment and levels are left out. Its PAW file is pslibrary's, regenerated with an added f projector that was set by agreement with VASP."], "caution": "Some of these results are doubtful; see the notes after them.", "structure": {"cell": {"a": 4.122}, "sites": [["Tm", "1a", 0, 0, 0], ["Rh", "3c", 0, 0.5, 0.5], ["C", "1b", 0.5, 0.5, 0.5]], "relaxed_in": "r²SCAN", "starting_structure": "a calculated one from the Materials Project"}, "values": {"net_doping_per_cm3": [1e+18, 1e+19, 1e+20, 1e+21], "seebeck_coefficient_microvolt_per_K": {"300 K": [-11, -11, -12, -14], "600 K": [-8, -9, -12, -27], "900 K": [1, 1, -3, -31]}, "seebeck_coefficient_with_scattering_by_density_of_states_microvolt_per_K": {"300 K": [20, 20, 14, 3], "600 K": [36, 36, 34, 14], "900 K": [25, 25, 26, 26]}, "conductivity_over_relaxation_time_1e18_per_ohm_m_s": {"300 K": [61, 61, 62, 79], "600 K": [64, 64, 65, 79], "900 K": [72, 72, 72, 81]}, "undoped_seebeck_coefficient_microvolt_per_K": {"300 K": -11, "600 K": -8, "900 K": 1}, "undoped_seebeck_coefficient_with_scattering_by_density_of_states_microvolt_per_K": {"300 K": 20, "600 K": 36, "900 K": 25}, "undoped_conductivity_over_relaxation_time_1e18_per_ohm_m_s": {"300 K": 61, "600 K": 64, "900 K": 72}, "undoped_carriers_of_each_sign_per_cm3": {"300 K": 4.8e+20, "600 K": 5.3e+20, "900 K": 7e+20}, "fermi_level_above_the_conduction_band_bottom_eV": {"300 K": [0.1, 0.1, 0.12, 0.24], "600 K": [0.1, 0.1, 0.11, 0.23], "900 K": [0.11, 0.11, 0.12, 0.22]}, "conductivity_mass_in_electron_masses": {"300 K": [0.89, 0.89, 0.88, 0.87], "600 K": [0.89, 0.89, 0.89, 0.9], "900 K": [0.91, 0.91, 0.92, 0.95]}, "seebeck_mass_in_electron_masses": {"300 K": [1.8, 1.8, 1.7, 1.5], "600 K": [1.7, 1.7, 1.7, 1.6], "900 K": [1.7, 1.7, 1.7, 1.7]}, "highest_power_factor_over_relaxation_time_1e10_W_per_m_K2_s": {"300 K": 1.6, "600 K": 5.6, "900 K": 8.0}, "doping_at_that_power_factor_per_cm3": {"300 K": 1e+21, "600 K": 1e+21, "900 K": 1e+21}, "seebeck_coefficient_at_that_power_factor_microvolt_per_K": {"300 K": -14, "600 K": -27, "900 K": -31}, "overlap_of_these_bands_eV": 0.85}, "ground_state": {"method": "r²SCAN", "program": "our DFT code", "energy_above_hull_meV_per_atom": 30, "magnetic_order_without_4f_moments": "none"}, "notes_on_the_results": {"notes": ["The undoped crystal's own electrons and holes change the coefficient by 10 μV/K or more up to 10²¹ per cm³ at 300 K, up to 10²¹ at 600 K and up to 10²¹ at 900 K, and the second set's often at heavier doping and lower temperature too. Those values, of which some even have their sign reversed, hang on the overlap, and on giving electrons and holes the same relaxation time. r²SCAN can close a real gap. In our DFT code and without spin–orbit coupling, HSE06 gives these bands no gap.", "The bands have an overlap of 0.85 eV, against an overlap of 1.09 eV without spin–orbit coupling. A narrow gap or an overlap can change much with the method, and these results with it. The 4f electrons of Tm are held in the core. That leaves out their moments, which would scatter the carriers, and their levels, which may lie in the gap and trap them.", "Within 0.3 eV of their bottom, the conduction bands have minima at Γ (one valley, shared by 2 bands).", "BoltzTraP2 interpolated the bands from 501 k-points that symmetry leaves distinct, and misses further points in and around the overlap by about 1 meV.", "If the real crystal has a gap, even HSE06 may leave it too narrow or closed, since the structure was relaxed without one, which can move the bonds that set it.", "The undoped values hang on the overlap, and the coefficient above all on the assumption that electrons and holes have the same relaxation time. At 300 and 600 K the two sets disagree even in its sign, so the bands alone don't settle it.", "The highest power factor is sought among the dopings of 10¹⁷ to 10²¹ per cm³ that give the coefficient the carriers' own sign, and leave the Fermi level within 0.5 eV of the overlap. At 300, 600 and 900 K it is still rising at one of those limits. At 300, 600 and 900 K its coefficient is under 100 μV/K in size, so the carriers' own conduction of heat would leave a poor thermoelectric."]}, "run_times": {"this_property": ["VASP, r²SCAN single point, 2 runs (5 atoms): 20 s (5×5×5 k-mesh, light settings) and 46 s (686 k-points) on 4 vCPUs (AMD EPYC).", "VASP, r²SCAN single point with band energies (5 atoms, 686 k-points, bands at 78 k-points): 2.0 min on 4 vCPUs (AMD EPYC).", "VASP, r²SCAN+SOC single point with band energies, 4 runs (5 atoms, 686 k-points): from 4.3 min (bands at 35 k-points) to 12 min (bands at 239 k-points) on 16 vCPUs (AMD EPYC), summing to 31 min.", "BoltzTraP2, band interpolation and Boltzmann transport (5 atoms, 9 bands, 501 irreducible k-points): 39 s on 4 vCPUs (AMD EPYC).", "BoltzTraP2, band interpolation and search for valleys (5 atoms, 9 bands, 501 irreducible k-points): 34 s on 4 vCPUs (AMD EPYC).", "Together these used 8.6 vCPU-hours."]}}